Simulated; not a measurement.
{"material": "ScSi on GaN(10-10)", "family": "contacts to nitride semiconductors", "design": {"semiconductor": "GaN", "face": "(10-10)", "contact": "ScSi"}, "name": "ScSi on GaN(10-10)", "semiconductor": "GaN", "semiconductor_face": "(10-10)", "contact": "ScSi", "contact_structure": "CrB type", "contact_space_group": "Cmcm", "spin": "none, so any magnetic order is left out", "terminating_element": null, "segregated_element": null, "method": "Periodic cells of alternating semiconductor and contact, each with two interfaces and its own orientation of the contact, which takes the strain. The learned potential PET-MAD chose each cell's endings and arrangement. Our DFT code then relaxed all but the semiconductor's middle in r²SCAN (PAW, 480 eV). A barrier joins r²SCAN's Fermi level to the bulk's HSE06 band edges through the electrostatic potential in that middle, with spin–orbit coupling in the valence edge. It and the interface energy are means of the cell's two interfaces. The interface energy is against the bulk semiconductor and the strained contact, whose strain energy is the learned potential's, at the chemical potentials given, and against the pure element for any added atoms. A relaxation has settled once its forces are under 0.12 eV/Å and the next step promises under 0.03 eV, or once they are under 0.35 eV/Å and two steps have gained under 0.03 eV.", "check_against_measurements": {"summary": "This method failed its comparison with measurements on such contacts. Against published electron barriers of 13 contacts on GaN and AlN, it was 1.16 eV off (root mean square), though studies of n-type and p-type layers differ by more than that among themselves. Within one study, the difference between two contacts was 1.00 eV off, which is worse than the 0.42 eV of predicting none. AlGaN₂, BN, most compounds and interface energies are unchecked. That comparison came before the search was made to favour stoichiometric faces, and a rerun of most of its cases was still worse than predicting none. The calculated gaps of GaN and AlN are 3.15 and 5.61 eV, against a measured 3.43 (Liu et al., MRS Proceedings) and 6.02 (Physical Review B 82, 075208, 2010). So these values are this method's, and aren't known to be a real contact's.", "properties": {}}, "notes": ["with one cell, the barrier is that of the arrangement found, and another search could give a different one", "every interface is clean and at 0 K; the search lets the outer 3 to 4 Å of each crystal mix, which for a reactive metal can take up most or all of the contact, as that may be only 11 Å thick", "the search is short and can miss the lowest arrangement, and the barriers have no image lowering or band bending", "the k-mesh is shifted to leave out the zone's centre, so states at a band's very edge aren't sampled; a negative barrier means that the Fermi level lies in the band, and its size is rough", "VASP supplied the band edges' small steps from the k-mesh to the true extrema, and the spin–orbit shift"], "electron_barrier_eV": 1.0, "hole_barrier_eV": 2.15, "hse06_band_gap_eV": 3.15, "interface_energy_J_per_m2": 0.33, "values_are": "means over the cells", "cells_without_a_result": 0, "barrier_standard_error_eV": 0.27, "barrier_standard_error_is": "from the 0.27 eV by which such a contact's cells usually scatter", "chemical_potentials_against_the_elements_eV": {"Ga": -0.65, "N": -0.65, "Sc": -0.89, "Si": -0.89}, "cells": [{"contact_face": "(001)", "contact_strains_percent": [6.5, 5.0], "area_angstrom2": 66.2, "formula": "Ga60N65Sc24Si22", "electron_barrier_eV": 1.0, "hole_barrier_eV": 2.15, "interface_energy_J_per_m2": 0.33, "rough_electron_barriers_at_the_semiconductors_upper_and_lower_faces_from_the_field_in_its_middle_eV": [0.89, 1.11], "k_mesh": [4, 4, 1], "largest_force_eV_per_angstrom": 0.07, "relaxation_settled": true, "thickest_mixed_layer_angstrom": 1.3, "contact_atoms": 46, "contact_atoms_over_3.6_angstrom_from_the_semiconductors": 28, "structure_from_the_learned_potential": {"lattice_angstrom": [[6.377, 5.194, 0.0], [-6.377, 5.194, 0.0], [-3.189, -2.393, 35.609]], "species": ["Si", "Si", "Si", "Si", "Sc", "Sc", "Sc", "Sc", "N", "Ga", "N", "N", "Ga", "N", "N", "Sc", "N", "Sc", "N", "N", "Ga", "Ga", "Ga", "Ga", "N", "N", "Ga", "Ga", "N", "N", "N", "N", "N", "N", "Ga", "Ga", "Ga", "Ga", "Ga", "N", "Ga", "N", "Ga", "N", "Ga", "N", "Ga", "N", "Ga", "N", "Ga", "N", "Ga", "N", "Ga", "N", "Ga", "N", "Ga", "N", "Ga", "N", "Ga", "N", "Ga", "N", "Ga", "N", "Ga", "N", "Ga", "N", "Ga", "N", "Ga", "N", "Ga", "N", "Ga", "N", "Ga", "N", "Ga", "N", "Ga", "N", "Ga", "N", "Ga", "N", "Ga", "N", "Ga", "N", "Ga", "N", "Ga", "N", "Ga", "N", "Ga", "N", "Ga", "Ga", "N", "Ga", "Ga", "N", "N", "N", "N", "Ga", "Ga", "Ga", "Ga", "N", "N", "N", "Ga", "N", "N", "N", "N", "Ga", "Ga", "Ga", "Ga", "Ga", "Ga", "N", "Ga", "N", "N", "N", "Sc", "N", "Sc", "Sc", "Si", "Si", "Si", "Sc", "Si", "Si", "Si", "Sc", "Sc", "Si", "Si", "Si", "Sc", "Sc", "Sc", "Si", "Si", "Si", "Sc", "Sc", "Sc", "Si", "Si", "Si", "Sc", "Sc", "Sc", "Si", "Si", "Si", "Sc", "Sc", "Sc"], "cartesian_positions_angstrom": [[2.262, 3.135, -13.577], [0.086, 0.339, -12.798], [2.139, 5.373, -12.658], [-1.956, 5.278, -12.613], [-3.158, 2.814, -11.906], [0.017, 3.087, -11.806], [4.809, 5.275, -10.513], [-4.576, 5.391, -10.492], [-1.593, 2.476, -10.51], [-1.578, 6.257, -10.392], [1.996, 8.504, -10.394], [-1.547, 8.341, -10.333], [1.509, 5.209, -10.207], [1.283, 3.223, -10.237], [0.023, 5.973, -9.312], [0.198, 8.112, -9.325], [0.096, 0.394, -9.232], [3.112, 2.927, -9.237], [-3.13, 6.042, -9.219], [3.125, 5.626, -9.195], [3.265, 7.63, -9.193], [-0.068, 2.37, -9.148], [-0.02, 5.231, -7.472], [-3.171, 5.239, -7.456], [-3.172, 3.228, -7.438], [-0.03, 3.22, -7.424], [0.011, 10.366, -7.312], [3.179, 5.195, -7.284], [0.005, 8.441, -7.271], [3.185, 3.277, -7.206], [-1.589, 5.814, -6.473], [1.559, 5.838, -6.453], [-4.76, 5.833, -6.452], [4.789, 5.862, -6.435], [-1.599, 2.618, -6.426], [1.597, 7.792, -6.426], [1.583, 2.596, -6.414], [-1.586, 7.779, -6.407], [1.583, 5.197, -4.601], [1.575, 3.24, -4.592], [-1.592, 5.201, -4.613], [-1.597, 3.246, -4.606], [4.784, 5.192, -4.588], [-1.59, 8.429, -4.576], [-4.774, 5.196, -4.601], [1.61, 8.433, -4.6], [0.0, 2.599, -3.682], [0.0, 0.642, -3.682], [-3.188, 2.599, -3.682], [3.188, 5.836, -3.682], [3.188, 2.599, -3.682], [-3.188, 5.836, -3.682], [0.0, 7.792, -3.682], [0.0, 5.836, -3.682], [3.188, 5.196, -1.841], [3.188, 3.239, -1.841], [0.0, 5.196, -1.841], [0.0, 3.239, -1.841], [0.0, 0.002, -1.841], [0.0, 8.433, -1.841], [-3.188, 5.196, -1.841], [-3.188, 3.239, -1.841], [1.594, 2.599, -0.92], [-4.783, 5.836, -0.92], [-1.594, 2.599, -0.92], [4.783, 5.836, -0.92], [-1.594, 7.792, -0.92], [-1.594, 5.836, -0.92], [1.594, 7.792, -0.92], [1.594, 5.836, -0.92], [4.783, 5.196, 0.92], [-1.594, 8.433, 0.92], [1.594, 5.196, 0.92], [1.594, 3.239, 0.92], [-4.783, 5.196, 0.92], [1.594, 8.433, 0.92], [-1.594, 5.196, 0.92], [-1.594, 3.239, 0.92], [3.188, 2.599, 1.841], [-3.188, 5.836, 1.841], [0.0, 2.599, 1.841], [0.0, 0.642, 1.841], [0.0, 7.792, 1.841], [0.0, 5.836, 1.841], [-3.188, 2.599, 1.841], [3.188, 5.836, 1.841], [0.0, 0.002, 3.682], [0.0, 8.433, 3.682], [3.188, 5.196, 3.682], [3.188, 3.239, 3.682], [-3.188, 5.196, 3.682], [-3.188, 3.239, 3.682], [0.0, 5.196, 3.682], [0.0, 3.239, 3.682], [-1.593, 7.796, 4.587], [-1.592, 5.838, 4.596], [1.593, 2.602, 4.585], [-4.786, 5.838, 4.595], [1.594, 7.789, 4.593], [1.593, 5.835, 4.615], [-1.593, 2.595, 4.592], [4.784, 5.834, 4.616], [-4.795, 5.191, 6.413], [-1.579, 5.19, 6.415], [1.588, 3.247, 6.423], [1.594, 5.201, 6.455], [4.789, 5.201, 6.457], [-1.591, 8.44, 6.428], [-1.594, 3.234, 6.444], [1.59, 8.428, 6.448], [-3.188, 5.852, 7.294], [-3.192, 7.815, 7.319], [0.01, 2.599, 7.344], [3.188, 7.776, 7.344], [-0.013, 7.791, 7.348], [-0.015, 5.834, 7.383], [3.192, 5.831, 7.39], [0.022, 0.639, 7.389], [-3.197, 5.212, 9.073], [3.168, 3.254, 9.152], [0.016, 3.25, 9.183], [-0.032, 8.436, 9.202], [-3.19, 3.248, 9.206], [-0.046, 5.209, 9.228], [-6.302, 5.204, 9.234], [3.201, 5.206, 9.244], [-1.638, 7.792, 10.103], [-1.569, 2.625, 10.105], [1.591, 2.589, 10.107], [1.574, 5.858, 10.132], [1.578, 7.826, 10.122], [4.831, 5.837, 10.148], [-1.671, 5.824, 10.18], [-4.679, 5.831, 10.222], [-3.055, 5.33, 11.815], [1.794, 3.321, 11.915], [1.272, 5.375, 12.128], [5.381, 5.468, 12.13], [3.507, 3.212, 12.324], [1.074, 8.327, 12.448], [-1.264, 3.044, 12.474], [1.163, 2.591, 13.87], [-0.98, 4.841, 13.978], [-5.173, 4.888, 14.011], [3.396, 4.91, 14.087], [-0.984, 7.718, 14.111], [3.166, 7.737, 14.177], [3.253, 3.206, 15.817], [1.11, 8.448, 15.866], [-0.98, 3.246, 15.824], [-3.092, 5.487, 15.86], [1.144, 5.461, 15.824], [5.438, 5.499, 15.875], [3.262, 4.856, 17.587], [-5.207, 4.887, 17.64], [-0.976, 4.891, 17.617], [-3.113, 2.581, 17.614], [1.155, 2.578, 17.598], [-1.006, 7.759, 17.612], [3.266, 3.224, 19.384], [1.103, 8.422, 19.423], [-0.947, 3.222, 19.354], [-3.137, 5.488, 19.433], [1.152, 5.487, 19.376], [5.416, 5.511, 19.301], [3.349, 4.868, 21.178], [-5.208, 4.704, 21.376], [-1.071, 4.728, 21.238], [-3.068, 2.532, 21.058], [1.127, 2.57, 21.202], [-1.004, 7.794, 21.199]]}, "structure_relaxed_in_r2scan": {"lattice_angstrom": [[6.377, 5.194, 0.0], [-6.377, 5.194, 0.0], [-3.137, -2.42, 35.587]], "species": ["Si", "Si", "Si", "Si", "Sc", "Sc", "Sc", "Sc", "N", "Ga", "N", "N", "Ga", "N", "N", "Sc", "N", "Sc", "N", "N", "Ga", "Ga", "Ga", "Ga", "N", "N", "Ga", "Ga", "N", "N", "N", "N", "N", "N", "Ga", "Ga", "Ga", "Ga", "Ga", "N", "Ga", "N", "Ga", "N", "Ga", "N", "Ga", "N", "Ga", "N", "Ga", "N", "Ga", "N", "Ga", "N", "Ga", "N", "Ga", "N", "Ga", "N", "Ga", "N", "Ga", "N", "Ga", "N", "Ga", "N", "Ga", "N", "Ga", "N", "Ga", "N", "Ga", "N", "Ga", "N", "Ga", "N", "Ga", "N", "Ga", "N", "Ga", "N", "Ga", "N", "Ga", "N", "Ga", "N", "Ga", "N", "Ga", "N", "Ga", "N", "Ga", "N", "Ga", "Ga", "N", "Ga", "Ga", "N", "N", "N", "N", "Ga", "Ga", "Ga", "Ga", "N", "N", "N", "Ga", "N", "N", "N", "N", "Ga", "Ga", "Ga", "Ga", "Ga", "Ga", "N", "Ga", "N", "N", "N", "Sc", "N", "Sc", "Sc", "Si", "Si", "Si", "Sc", "Si", "Si", "Si", "Sc", "Sc", "Si", "Si", "Si", "Sc", "Sc", "Sc", "Si", "Si", "Si", "Sc", "Sc", "Sc", "Si", "Si", "Si", "Sc", "Sc", "Sc", "Si", "Si", "Si", "Sc", "Sc", "Sc"], "cartesian_positions_angstrom": [[2.254, 3.203, -13.597], [0.055, 0.402, -12.77], [2.151, 5.407, -12.621], [-1.987, 5.318, -12.581], [-3.13, 2.856, -11.904], [0.024, 3.105, -11.797], [4.804, 5.275, -10.503], [-4.572, 5.411, -10.49], [-1.588, 2.492, -10.483], [-1.581, 6.27, -10.379], [2.004, 8.526, -10.389], [-1.546, 8.37, -10.311], [1.509, 5.206, -10.212], [1.297, 3.204, -10.227], [0.028, 5.981, -9.302], [0.21, 8.132, -9.334], [0.099, 0.385, -9.222], [3.112, 2.945, -9.221], [-3.133, 6.056, -9.199], [3.121, 5.624, -9.18], [3.266, 7.635, -9.196], [-0.069, 2.367, -9.15], [-0.019, 5.231, -7.476], [-3.17, 5.241, -7.453], [-3.173, 3.234, -7.431], [-0.026, 3.224, -7.416], [0.012, 10.362, -7.312], [3.179, 5.196, -7.277], [0.004, 8.441, -7.266], [3.187, 3.28, -7.186], [-1.584, 5.815, -6.469], [1.556, 5.84, -6.449], [-4.759, 5.835, -6.448], [4.792, 5.867, -6.434], [-1.598, 2.623, -6.43], [1.598, 7.79, -6.429], [1.58, 2.594, -6.413], [-1.583, 7.775, -6.406], [1.582, 5.196, -4.604], [1.576, 3.241, -4.586], [-1.592, 5.2, -4.615], [-1.596, 3.246, -4.602], [4.785, 5.191, -4.592], [-1.59, 8.431, -4.57], [-4.774, 5.195, -4.604], [1.609, 8.433, -4.597], [0.0, 2.599, -3.682], [0.0, 0.642, -3.682], [-3.188, 2.599, -3.682], [3.188, 5.836, -3.682], [3.188, 2.599, -3.682], [-3.188, 5.836, -3.682], [0.0, 7.792, -3.682], [0.0, 5.836, -3.682], [3.188, 5.196, -1.841], [3.188, 3.239, -1.841], [0.0, 5.196, -1.841], [0.0, 3.239, -1.841], [0.0, 0.002, -1.841], [0.0, 8.433, -1.841], [-3.188, 5.196, -1.841], [-3.188, 3.239, -1.841], [1.594, 2.599, -0.92], [-4.783, 5.836, -0.92], [-1.594, 2.599, -0.92], [4.783, 5.836, -0.92], [-1.594, 7.792, -0.92], [-1.594, 5.836, -0.92], [1.594, 7.792, -0.92], [1.594, 5.836, -0.92], [4.783, 5.196, 0.92], [-1.594, 8.433, 0.92], [1.594, 5.196, 0.92], [1.594, 3.239, 0.92], [-4.783, 5.196, 0.92], [1.594, 8.433, 0.92], [-1.594, 5.196, 0.92], [-1.594, 3.239, 0.92], [3.188, 2.599, 1.841], [-3.188, 5.836, 1.841], [0.0, 2.599, 1.841], [0.0, 0.642, 1.841], [0.0, 7.792, 1.841], [0.0, 5.836, 1.841], [-3.188, 2.599, 1.841], [3.188, 5.836, 1.841], [0.0, 0.002, 3.682], [0.0, 8.433, 3.682], [3.188, 5.196, 3.682], [3.188, 3.239, 3.682], [-3.188, 5.196, 3.682], [-3.188, 3.239, 3.682], [0.0, 5.196, 3.682], [0.0, 3.239, 3.682], [-1.593, 7.795, 4.592], [-1.592, 5.838, 4.593], [1.592, 2.601, 4.588], [-4.786, 5.838, 4.591], [1.592, 7.789, 4.6], [1.593, 5.836, 4.611], [-1.595, 2.595, 4.596], [4.784, 5.834, 4.611], [-4.8, 5.19, 6.416], [-1.586, 5.19, 6.42], [1.582, 3.246, 6.42], [1.588, 5.2, 6.456], [4.784, 5.198, 6.457], [-1.596, 8.438, 6.428], [-1.602, 3.234, 6.442], [1.583, 8.428, 6.452], [-3.195, 5.85, 7.291], [-3.198, 7.811, 7.322], [0.003, 2.597, 7.346], [3.181, 7.775, 7.355], [-0.022, 7.788, 7.362], [-0.019, 5.835, 7.378], [3.188, 5.831, 7.38], [0.014, 0.638, 7.38], [-3.214, 5.205, 9.081], [3.157, 3.256, 9.143], [0.008, 3.25, 9.176], [-0.048, 8.43, 9.213], [-3.2, 3.241, 9.206], [-0.053, 5.208, 9.232], [-6.315, 5.199, 9.236], [3.194, 5.203, 9.242], [-1.663, 7.788, 10.121], [-1.573, 2.615, 10.105], [1.585, 2.581, 10.098], [1.568, 5.848, 10.127], [1.566, 7.813, 10.134], [4.82, 5.834, 10.141], [-1.685, 5.822, 10.158], [-4.696, 5.83, 10.203], [-3.018, 5.354, 11.831], [1.817, 3.289, 11.912], [1.301, 5.309, 12.12], [5.41, 5.438, 12.124], [3.541, 3.182, 12.318], [1.115, 8.321, 12.449], [-1.254, 3.052, 12.448], [1.18, 2.6, 13.872], [-0.94, 4.85, 13.964], [-5.115, 4.92, 14.001], [3.457, 4.926, 14.057], [-0.949, 7.709, 14.103], [3.216, 7.757, 14.182], [3.284, 3.228, 15.816], [1.142, 8.458, 15.872], [-0.953, 3.251, 15.84], [-3.054, 5.483, 15.856], [1.162, 5.456, 15.835], [5.448, 5.484, 15.866], [3.286, 4.876, 17.592], [-5.18, 4.911, 17.626], [-0.957, 4.914, 17.632], [-3.082, 2.632, 17.596], [1.182, 2.629, 17.556], [-0.977, 7.812, 17.589], [3.274, 3.218, 19.373], [1.116, 8.428, 19.404], [-0.93, 3.202, 19.338], [-3.134, 5.456, 19.443], [1.182, 5.458, 19.397], [5.444, 5.483, 19.306], [3.358, 4.868, 21.16], [-5.178, 4.721, 21.359], [-1.036, 4.719, 21.247], [-3.052, 2.57, 21.085], [1.158, 2.542, 21.192], [-0.978, 7.846, 21.207]]}}], "notes_on_the_results": {"known_limit": "This design's search didn't favour stoichiometric faces.", "notes": ["in cell 1 one or more of the contact's atoms have at least four N neighbours, as in their nitride, which the mixed layer's thickness can miss; the barrier is that of this reacted interface", "the chemical potentials given are in the middle of the range that the two crystals allow; the search could add or remove atoms at those, as if from a reservoir, and the interface energy includes what that gained; had the two crystals been their only source, with pure elements left over, the same cells would give about 0.9 J/m², or less if those elements reacted in turn"]}, "run_times": ["structure search with the learned potential PET-MAD (171 atoms): 558 s on 16 vCPUs (AMD EPYC).", "r²SCAN relaxation in our DFT code (171 atoms): 163 s on 16 vCPUs (AMD EPYC).", "r²SCAN single point in our DFT code (171 atoms): 901 s on 16 vCPUs (AMD EPYC)."]}